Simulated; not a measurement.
{"formula": "Ca3Ga5Al6", "space_group": "Pmmn", "property": "relaxed structure and formation energy", "method": {"name": "r²SCAN", "program": "dft", "known_error": "On alloys and other crystals with few anions or none in our tests, it missed measured formation enthalpies by 0.05 eV per atom and volumes by 1.5% on average. Its competing phases and elements may have used any of our builds. Put on one zero, their energies agreed within 0.13 meV per atom in nine of ten, but about one magnetic run in fifty ended in another state."}, "notes": ["The hull is built from a list of measured and predicted phases of these elements, in the same method. Most of those were relaxed by a learned potential and then loosely by DFT, which in a few left the potential's cell as it was.", "The states at the Fermi level are averaged over about 0.1 eV.", "A label such as Ca1 counts that element's sites, in the structure's order.", "The formation energy is relative to fcc Ca, α-Ga and fcc Al.", "Our list of phases has no other structure of this formula, so none was compared."], "caution": "Some of these results are doubtful; see the notes after them.", "values": {"formation_energy_eV_per_atom": -0.344, "energy_above_hull_meV_per_atom": 56, "cohesive_energy_eV_per_atom": 3.34, "band_gap_eV": 0.0, "states_at_fermi_level_per_eV_per_atom": 0.26, "unenhanced_sommerfeld_coefficient_mJ_per_K2_per_mol_of_atoms": 0.62, "density_g_per_cm3": 3.66, "volume_Å3_per_atom": 20.42, "magnetic_order": "none", "dimensions_of_bonding": 3, "is_polar": false, "nearest_neighbours_Å": {"Ga–Al": 2.53, "Al–Al": 2.66, "Ca–Ga": 3.1}, "neighbours": {"Ca1": "6 Ga (4 at 3.20 and 2 at 3.38 Å) and 10 Al at 3.30 to 3.50 Å", "Ca2": "6 Ga (2 at 3.10, 2 at 3.19 and 2 at 3.29 Å) and 7 Al at 3.23 to 3.54 Å", "Ga1": "4 Al (2 at 2.62 and 2 at 2.66 Å) and 4 Ca at 3.10 Å", "Ga2": "5 Al (1 at 2.61, 2 at 2.65 and 2 at 2.68 Å) and 3 Ca (2 at 3.29 and 1 at 3.38 Å)", "Ga3": "5 Al (1 at 2.53, 2 at 2.61 and 2 at 2.64 Å) and 4 Ca (2 at 3.19 and 2 at 3.20 Å)", "Al1": "2 Al at 2.66 Å, 4 Ga at 2.68 Å and 4 Ca (2 at 3.29 and 2 at 3.50 Å)", "Al2": "4 Ga (2 at 2.64 and 2 at 2.66 Å), 4 Al at 2.92 Å and 4 Ca (2 at 3.43 and 2 at 3.50 Å) [distorted cuboctahedron]", "Al3": "4 Ga (2 at 2.61, 1 at 2.62 and 1 at 2.64 Å), 4 Al (2 at 2.92 and 2 at 2.95 Å) and 4 Ca (1 at 3.48, 2 at 3.51 and 1 at 3.54 Å) [distorted cuboctahedron]", "Al4": "4 Ga (1 at 2.53, 1 at 2.61 and 2 at 2.65 Å), 1 Al at 2.66 Å and 4 Ca (2 at 3.23 and 2 at 3.30 Å)"}, "shortest_distances_of_other_pairs_Å": {"Ga–Ga": 3.4, "Ca–Ca": 3.92}, "lowest_mixture_of_other_formulas": [{"formula": "CaGa2Al2", "space_group": "I4/mmm", "share_of_atoms": 0.893, "formation_energy_eV_per_atom": -0.405, "structure_is_from": "the Materials Project"}, {"formula": "CaAl2", "space_group": "Fd-3m", "share_of_atoms": 0.107, "formation_energy_eV_per_atom": -0.363, "structure_is_from": "the Materials Project"}], "energy_above_that_mixture_meV_per_atom": 56}, "structure": {"origin_choice": 2, "cell": {"a": 4.126, "b": 12.468, "c": 11.112}, "sites": [["Ca", "2a", 0.25, 0.25, 0.2448], ["Ca", "4e", 0.25, 0.5928, 0.2479], ["Ga", "2a", 0.25, 0.25, 0.6419], ["Ga", "4e", 0.25, 0.1135, 0.982], ["Ga", "4e", 0.25, 0.5786, 0.6477], ["Al", "2b", 0.25, 0.75, 0.0096], ["Al", "2b", 0.25, 0.75, 0.5086], ["Al", "4e", 0.25, 0.0843, 0.4964], ["Al", "4e", 0.25, 0.5733, 0.8756]], "relaxed_in": "r²SCAN", "before_relaxation": {"source": "a calculated one from the Alexandria database", "space_group": "Pmmn", "origin_choice": 2, "cell": {"a": 4.211, "b": 12.824, "c": 10.602}, "sites": [["Ca", "2a", 0.25, 0.25, 0.2448], ["Ca", "4e", 0.25, 0.5754, 0.2523], ["Ga", "2a", 0.25, 0.25, 0.6855], ["Ga", "4e", 0.25, 0.1145, 0.9695], ["Ga", "4e", 0.25, 0.5862, 0.6407], ["Al", "2b", 0.25, 0.75, 0.0303], ["Al", "2b", 0.25, 0.75, 0.4879], ["Al", "4e", 0.25, 0.0918, 0.5078], ["Al", "4e", 0.25, 0.5801, 0.8828]]}}, "notes_on_the_results": {"notes": ["DFT reaches this structure both by itself and after a learned potential has taken the relaxation's first steps. No distortion of lower symmetry was looked for, except any that an order of spins or orbitals brings, so the crystal may be unstable against one.", "The crystal's relaxation moved far from the starting structure.", "No moments survive from a start with parallel spins."]}, "run_times": {"relaxation_and_ground_state": ["The learned potential PET-MAD, first guess at the structure, which DFT may not use (28 atoms): 9 s on 4 vCPUs (AMD EPYC).", "r²SCAN single point, 2 runs (28 atoms, 20 k-points, spin-polarised): 71 to 77 s each on 4 vCPUs (Intel Xeon).", "r²SCAN single point, 3 runs (28 atoms): from 15 s (72 k-points, light settings) to 40 s (72 k-points, spin-polarised, light settings) on 16 vCPUs (Intel Xeon), summing to 81 s.", "r²SCAN relaxation, 3 runs (28 atoms): from 26 s (32 k-points, 7 steps) to 46 s (162 k-points, 5 steps) on 16 vCPUs (Intel Xeon), summing to 1.9 min.", "r²SCAN single point with band energies (28 atoms, 84 k-points, bands at 111 k-points): 61 s on 16 vCPUs (Intel Xeon).", "Together these used 78 vCPU-minutes."]}}